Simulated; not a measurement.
{"formula": "BaTi4O9", "space_group": "Pmmn", "property": "refractive index and optical absorption", "method": {"name": "r²SCAN by independent particles, moved to HSE06's gap, without excitons, local fields, phonons or spin–orbit coupling", "program": "dft", "known_error": "In our tests on 54 crystals with direct gaps over 1.2 eV, it missed the refractive index measured below the gap by 3% on average, while Abbe numbers were about a quarter too high, and absorption near the edge was often only half the measured."}, "notes": ["The onsets share the error of HSE06's gap. In our tests on 35 oxides of early transition metals to which it gave over 4 eV, HSE06's gap was always wider than the measured one, mostly an edge of absorption, by 1.0 eV on average.", "The remaining notes are on the crystal's structure and ground state.", "In a wide-gap oxide of Ti, V, Nb, Ta, Mo or W, the gap in r²SCAN is typically 0 to 15% below the measured edge of absorption, by our tests."], "values": {"refractive_index_at_long_wavelengths": 2.18, "electronic_permittivity": 4.73, "refractive_index_at_589_nm": 2.24, "refractive_index_at_589_nm_by_polarisation": {"along a": 2.22, "along b": 2.23, "along c": 2.28}, "birefringence_at_long_wavelengths": 0.054, "birefringence_at_589_nm": 0.057, "abbe_number": 24, "onset_of_direct_absorption_at_1_per_μm_eV": 4.71, "onset_above_band_gap_eV": 0.28, "onset_of_direct_absorption_at_10_per_μm_eV": 4.88, "direct_absorption_at_589_nm_per_μm": 0, "efficiency_of_an_ideal_solar_cell_0.5_μm_thick_by_direct_absorption_percent": 0.0}, "measured": ["Measured: refractive index 2.41 (orthorhombic, at 589 nm, middle principal value).", "Measured: refractive index 2.44 (orthorhombic, at 589 nm, greatest principal value).", "Measured: refractive index 2.38 (orthorhombic, at 589 nm, least principal value)."], "structure": {"origin_choice": 2, "cell": {"a": 3.786, "b": 14.571, "c": 6.324}, "sites": [["Ba", "2a", 0.25, 0.25, 0.2117], ["Ti", "4e", 0.25, 0.538, 0.695], ["Ti", "4e", 0.25, 0.6284, 0.248], ["O", "2b", 0.25, 0.75, 0.1604], ["O", "4e", 0.25, 0.0104, 0.3485], ["O", "4e", 0.25, 0.0993, 0.7594], ["O", "4e", 0.25, 0.5957, 0.9378], ["O", "4e", 0.25, 0.6511, 0.543]], "relaxed_in": "r²SCAN", "starting_structure": "a calculated one from the Materials Project"}, "ground_state": {"method": "r²SCAN", "program": "dft", "energy_above_hull_meV_per_atom": 9, "magnetic_order": "none"}, "notes_on_the_results": {"notes": ["Every transition is moved up by 1.21 eV, which makes the least direct gap 4.68 eV, as in HSE06. The band gap in HSE06 is 4.43 eV, and without phonons nothing is absorbed between the two.", "The transition across r²SCAN's least direct gap, at Γ, is forbidden or nearly so: its Kane energy 2|p|²/m is under 0.01 eV. The first transition at that point whose mean Kane energy is 1 eV or more lies 0.23 eV higher.", "Some polarisation reaches 1 per μm at 4.69 eV, and at 4.81 eV all of them do, a spread of 0.12 eV. By axis, it is first reached at 4.69 eV along a, 4.81 eV along b and 4.78 eV along c.", "Up to 12 eV, the mean ε₂, smoothed, has peaks of 8.4 at 6.1 eV, 5.6 at 8.5 eV and 5.8 at 9.5 eV."]}, "run_times": {"this_property": ["HSE06 single point with band energies (28 atoms, 18 k-points, bands at 3 k-points): 2.9 min on 16 vCPUs (Intel Xeon).", "r²SCAN single point with independent-particle optics, 2 runs (28 atoms, 48 k-points): 43 s (1 k-point for the optics, 93 empty bands) and 16 min (128 empty bands) on 4 vCPUs (AMD EPYC).", "Together these used 1.9 vCPU-hours."]}}